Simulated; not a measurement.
{"formula": "TlI", "space_group": "Pm-3m", "property": "the optical frequencies, with the atoms that move in each", "method": {"name": "lattice dynamics at Γ, starting from the crystal as relaxed in HSEsol", "program": "our DFT code", "run_in": "HSEsol", "as_run": ["Our DFT code calculated the vibrations at Γ by perturbation theory in HSEsol, for the relaxed crystal."], "in_general": "The harmonic frequencies at the zone centre of the primitive cell are calculated in the ground state's own method and magnetic order, for a metal or an insulator. They leave out the longitudinal shift, anharmonicity and the rest of the zone, so they can't show that a crystal is stable. Against 15 or more crystals' measurements, r²SCAN's and HSE06's highest frequency was typically 2 or 3% off, more if soft. Our DFT code gives the force constants, or VASP the forces on displaced atoms, from which our own scripts take them. The scripts impose the crystal's symmetry and the acoustic sum rule, and find the modes."}, "notes": ["Our DFT code calculated the vibrations at Γ by perturbation theory in HSEsol, for the relaxed crystal."], "structure": {"cell": {"a": 4.155}, "sites": [["Tl", "1a", 0, 0, 0], ["I", "1b", 0.5, 0.5, 0.5]], "relaxed_in": "HSEsol", "starting_structure": "a calculated one from the Materials Project"}, "values": {"lowest_optical_vibration_at_Γ_in_cm⁻¹": 30, "highest_vibration_at_Γ_without_the_longitudinal_shift_in_cm⁻¹": 30}, "notes_on_the_results": {"notes": ["Optical vibrations at Γ in cm⁻¹: 30 (×3). Its kinetic energy is 62% I and 38% Tl. In a polar crystal these are the transverse frequencies.", "Each element's frequency in cm⁻¹, if one of its atoms moved in every primitive cell, all in step, with the other atoms held, as a root mean square over sites and directions: Tl 19 and I 24. The root mean square of all the frequencies at Γ, with the three acoustic ones as zero, is 21 cm⁻¹."]}, "run_times": {"this_calculation": ["Our DFT code, HSEsol DFPT Γ-point phonons with their ground state (2 atoms, 256 k-points): 2.3 min on 16 vCPUs (Intel Xeon)."]}}